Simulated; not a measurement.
{"series": "Rh(CH2CHCH2)(CO)2* → Rh(CH2CCH2)(CO)2* + H* on MnP-type RhSi(011)", "what_changes": "the layer that covers the face", "about": "These values are gathered from the members' own records, and the series may have further members that aren't given here. A pair of members is compared in the methods that have both. The methods disagree on it if two put it in opposite orders, each by more than any stated margin, and it's otherwise too close to tell if one is within that margin. Signs are counted likewise. A percentage is null where the mean size is within the margin. Agreement between methods doesn't show that they're right.", "quantities": [{"quantity": "the top above the free molecule, in eV", "methods_and_checks": ["Plane-wave PAW DFT. rev-vdW-DF2 made the structures and vibrations, from starts that learned potentials proposed, and r²SCAN+rVV10, optB88-vdW and RPBE are single points on those structures. optB88-vdW is close kin to rev-vdW-DF2, so their agreement shows little. RPBE has no dispersion, so it binds large fragments too weakly, to the slab and to each other. A star marks what is adsorbed. Energies are electronic, with no zero-point energy unless they say so. PET-MAD ran with D3 dispersion. A covered cell keeps its whole layer, and no barrier to getting through that is counted. Against 15 barriers of small molecules on Ru, Rh, Ir and NiAl, derived from measurements (three are those of functionals that match molecular beams, one of them RPBE), the mean absolute error was 0.41 eV (46% of the mean size) in rev-vdW-DF2, 0.50 (55%) in r²SCAN+rVV10, 0.35 (39%) in optB88-vdW and 0.16 (18%) in RPBE. On average rev-vdW-DF2 put the 7 from the gas 0.56 eV (77%) too low, the 5 splittings on the surface 0.29 eV (31%) too low and the 3 recombinations 0.28 eV (22%) too high. In rev-vdW-DF2, 29 differences between them of over 0.2 eV (0.87 on average) were 58% off, and 86% had the right sign. So rev-vdW-DF2 missed our pass mark (0.2 eV and 25%, with differences under 50% off and 85% right in sign). RPBE met it. Trends between faces are barely tested. No measured case had a halogen, a precursor or a large ligand, or was on Mo or a silicide. That check is of clean faces. Among spectators only two values were checked, water's binding among O on Ru and CO's barrier to burning among O on Rh (with 0.44 of a layer, against the measured 0.5), and the mean absolute error was 0.18 eV (20% of the mean size) in rev-vdW-DF2, 0.33 (37%) in r²SCAN+rVV10, 0.18 (21%) in optB88-vdW and 0.27 (30%) in RPBE. These are too few for a pass."], "members": [{"member": "none", "rev-vdW-DF2": -1.02, "r²SCAN+rVV10": -1.18, "optB88-vdW": -0.92, "RPBE": 0.68}, {"member": "CH2CHCH2*, 6 in the cell, or 3.8 a nm²", "note": "Its own record lists doubts. ", "r²SCAN+rVV10": -0.5, "optB88-vdW": -0.13, "RPBE": 2.45}, {"member": "N(CH3)2*, 6 in the cell, or 3.8 a nm²", "note": "Its own record lists doubts.", "rev-vdW-DF2": -0.4, "r²SCAN+rVV10": -0.7, "optB88-vdW": -0.42, "RPBE": 2.55}, {"member": "CH3*, 12 in the cell, or 7.6 a nm²", "note": "Its own record lists doubts. ", "rev-vdW-DF2": 1.26, "r²SCAN+rVV10": 1.12, "optB88-vdW": 1.42, "RPBE": 4.18}, {"member": "Cl*, 12 in the cell, or 7.6 a nm²", "note": "Its own record lists doubts. ", "rev-vdW-DF2": -0.14, "r²SCAN+rVV10": -0.36, "optB88-vdW": -0.01, "RPBE": 2.78}, {"member": "I*, 12 in the cell, or 7.6 a nm²", "note": "Its own record lists doubts.", "rev-vdW-DF2": 2.42, "r²SCAN+rVV10": 2.46, "optB88-vdW": 2.33, "RPBE": 3.59}, {"member": "H*, 20 in the cell, or 12.6 a nm²", "note": "Its own record lists doubts. ", "rev-vdW-DF2": 0.26, "r²SCAN+rVV10": 0.29, "optB88-vdW": 0.51, "RPBE": 2.29}, {"member": "Si*, 20 in the cell, or 12.6 a nm²", "note": "Its own record lists doubts.", "rev-vdW-DF2": 0.08, "r²SCAN+rVV10": -0.13, "optB88-vdW": 0.02, "RPBE": 1.51}, {"member": "Rh*, 32 in the cell, or 20.2 a nm²", "note": "Its own record lists doubts.", "rev-vdW-DF2": -3.67, "r²SCAN+rVV10": -4.18, "optB88-vdW": -3.56, "RPBE": -1.61}]}]}